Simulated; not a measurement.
{"step": "HCOO* → CO2* + H*", "face": "Rh(211)", "about": "Part of a network of reactions for the thermal atomic layer deposition of Rh on itself. The slab was cut from the crystal at rev-vdW-DF2's lattice (a = 3.811 Å), and is 8.4 Å thick, with its lowest 50% of atoms held. It has (111) terraces three atoms wide, between (100) steps. In rev-vdW-DF2's tests of this slab with Cl, CO and an adatom, a finer k-mesh than the energies' moved an energy of adsorption by up to 0.02 eV (1.3%), a wider cell (where the site was the same) by 0.006 eV (0.4%), and more held layers by 0.03 eV (1.7%), where the percentages are of those energies' mean size. The clean slab has no moment in rev-vdW-DF2, but r²SCAN+rVV10 has a magnetic state that is 2 meV an atom lower, which isn't used.", "method": "Plane-wave PAW DFT in our DFT code. rev-vdW-DF2 made the structures and vibrations, from starts that learned potentials proposed, and r²SCAN+rVV10, optB88-vdW and RPBE are single points on those structures. optB88-vdW is close kin to rev-vdW-DF2, so their agreement shows little, and RPBE has no dispersion, so it binds large fragments too weakly. A star marks what is adsorbed. Each fragment is alone in its cell on a clean face, where a film that grows is crowded and rough. Energies are electronic, with no zero-point energy unless they say so. The slab is Rh72, with its lowest 36 atoms held, in a cell of 1.07 nm² by 25 Å, with a dipole correction. Its k-mesh is 2×2 shifted for structures and 3×3 for energies, which are extrapolated from a Gaussian smearing of 0.2 eV. Each energy had a search for lower electronic states. rev-vdW-DF2's also tested for a magnet, and the other methods have spin only where it found one. Wavenumbers are with the slab held still, so by the reduced mass the stretch of a bond to one of its atoms is too low, by up to about half where that atom is much the lighter. Reactants and products are each at their lowest found, and apart, from runs that aren't among those timed here. Atoms count as bonded within 1.22 times the sum of their covalent radii plus 0.1 Å, and hollows of different stacking aren't told apart.", "search": "The learned potential PET-MAD began 18 scans and 40 guesses with the bonds half made, and refined the lowest, which it also tried at 24 other places. Another learned potential climbed from 32 copies of the lowest tops. DFT tried 3 of the lowest paths, and a lower one may exist. Moves between sites and conformers are taken to be faster than the step. One calculator jumped between all these structures, which is the likely cause of any warning on its trajectory's energy.", "known_errors": ["Against 15 barriers of small molecules on Ru, Rh, Ir and NiAl, derived from measurements (three are those of functionals that match molecular beams, one of them RPBE), the mean absolute error was 0.41 eV (46% of the mean size) in rev-vdW-DF2, 0.50 (55%) in r²SCAN+rVV10, 0.35 (39%) in optB88-vdW and 0.16 (18%) in RPBE. On average rev-vdW-DF2 put the 7 from the gas 0.56 eV (77%) too low, the 5 splittings on the surface 0.29 eV (31%) too low and the 3 recombinations 0.28 eV (22%) too high. In rev-vdW-DF2, 29 differences between them of over 0.2 eV (0.87 on average) were 58% off, and 86% had the right sign. So rev-vdW-DF2 missed our pass mark (0.2 eV and 25%, with differences under 50% off and 85% right in sign). RPBE met it. Trends between faces are barely tested. No measured case had a halogen, a precursor or a large ligand, or was on Mo or a silicide.", "A random 162 steps were searched again on PET-MAD alone, about three times as hard and from another seed. In rev-vdW-DF2 its top was over 0.1 eV lower (about 14% of a typical barrier) in 24, and that much higher in 11. Only 10 of the lower ones were converged saddles that lead to the products, and those were at most 0.5 eV lower.", "As a test of the program alone, VASP made r²SCAN+rVV10 single points on the same structures for 1099 steps of smaller fragments without spin. Its barriers differed from our DFT code's by a mean 0.004 eV (0.6% of their mean size), and by at most 0.03."], "outcome": "The top is a saddle that was converged on DFT's forces, with a negative curvature along its mode. DFT relaxations from its two sides gave the structures before and after it. Those could stop at 0.05 eV/Å, so either may be a shelf and no true minimum.", "top_above_the_reactants_eV": {"rev-vdW-DF2": 1.09, "r²SCAN+rVV10": 1.04, "optB88-vdW": 1.18, "RPBE": 1.46, "range": "0.42 eV, 35% of their mean size (0.14 eV without RPBE)"}, "reaction_energy_eV": {"rev-vdW-DF2": 0.03, "r²SCAN+rVV10": -0.17, "optB88-vdW": 0.17, "RPBE": 0.53, "range": "0.70 eV, 311% of their mean size (0.34 eV without RPBE)", "signs": "differ"}, "rates": {"about": "By transition-state theory, at kT/h over the highest in free energy of the top and the two sides, with no tunnelling, diffusion or count of equivalent paths. Where two fragments meet, a constant is per site, and is to be multiplied by both coverages. The adsorbate's atoms vibrate harmonically on a rigid slab, with imaginary modes and those under 50 cm⁻¹ raised to that, which understates the entropy of what is loosely bound.", "°C": [200, 300, 400], "forward": {"rev-vdW-DF2_zero_point_change_to_the_top_eV": -0.17, "rev-vdW-DF2_prefactor_over_the_top_at_300_°C_per_s": "2.8e+12", "log10_rate_constant_per_s": {"rev-vdW-DF2": [2.5, 4.3, 5.6], "r²SCAN+rVV10": [3.1, 4.8, 6.0], "optB88-vdW": [1.6, 3.5, 4.9], "RPBE": [-1.3, 1.1, 2.8], "range": [4.4, 3.7, 3.2], "range_without_RPBE": [1.5, 1.3, 1.1]}}, "backward": {"rev-vdW-DF2_zero_point_change_to_the_top_eV": 0.0, "rev-vdW-DF2_prefactor_over_the_top_at_300_°C_per_s": "1.6e+13", "log10_rate_constant_per_s": {"rev-vdW-DF2": [1.8, 3.8, 5.3], "r²SCAN+rVV10": [0.3, 2.6, 4.2], "optB88-vdW": [2.4, 4.3, 5.6], "RPBE": [3.2, 5.0, 6.2], "range": [2.9, 2.4, 2.0], "range_without_RPBE": [2.1, 1.7, 1.4]}}}, "in_rev-vdW-DF2": {"apart": {"HCOO*": "O to 1 Rh (×2)", "H*": "H to 2 Rh", "CO2*": "O to 1 Rh; C to 3 Rh; O to 2 Rh"}, "along_the_path": {"before": {"eV_against_the_top_on_the_structures_mesh": -0.43, "parting_C2–H3_Å": 1.11, "bonded": "O to 2 Rh; O to 1 Rh"}, "top": {"eV_against_the_top_on_the_structures_mesh": 0.0, "parting_C2–H3_Å": 1.27, "bonded": "O to 1 Rh (×2); C to 1 Rh; H to 2 Rh"}, "after": {"eV_against_the_top_on_the_structures_mesh": -0.8, "parting_C2–H3_Å": 2.47, "bonded": "O to 1 Rh (×2); C to 1 Rh; H to 3 Rh"}}, "at_the_top": {"bonds_to_the_slab_Å": {"O1–Rh(s)": [2.08], "C2–Rh(s)": [2.26], "H3–Rh(s)": [1.96, 2.01], "O4–Rh(s)": [2.13]}, "own_bonds_Å": {"O1–C2": 1.28, "C2–H3": 1.27, "C2–O4": 1.27}, "bader_charge_e": -0.63, "bader_charges_e": {"O1": -1.04, "C2": 1.44, "H3": 0.02, "O4": -1.04}, "work_function_eV": {"clean": 5.15, "with_it": 5.39}, "d_band_centre_of_the_bonded_atoms_when_clean_eV": -1.8, "largest_move_of_a_slab_atom_Å": 0.09, "wavenumbers_cm-1": "358i 97 144 187 239 329 675 764 966 1178 1277 1439", "structure_Å": "O1 0.00 0.00 1.55; C2 0.62 0.93 0.93; H3 1.70 0.58 0.37; O4 0.53 2.18 1.18; Rh(s) -0.76 -1.25 0.06; Rh(s) 0.68 0.57 -1.30; Rh(s) 3.20 1.39 -0.70; Rh(s) 1.05 3.13 -0.65"}}, "run_times": ["a search for a fragment's poses with the learned potential PET-MAD (76 atoms): 474 s on 16 vCPUs (AMD EPYC).", "a search for a step's saddles with the learned potential PET-MAD (76 atoms): 1,860 s on 16 vCPUs (Intel Xeon).", "rev-vdW-DF2 search for a saddle and its ends in our DFT code, with the learned potential PET-MAD choosing the steps, 2 runs (76 atoms): 740 to 747 s each on 16 vCPUs (AMD EPYC).", "rev-vdW-DF2 relaxation of a slab in our DFT code (72 atoms): 34 s on 16 vCPUs (AMD EPYC).", "rev-vdW-DF2 single point on a slab in our DFT code, with a search for lower electronic states, 3 runs (72 to 76 atoms): 25 to 406 s each on 16 vCPUs (AMD EPYC).", "r²SCAN+rVV10 single point on a slab in our DFT code, with a search for lower electronic states, 2 runs (72 to 76 atoms): 122 to 197 s each on 16 vCPUs (AMD EPYC).", "optB88-vdW single point on a slab in our DFT code, with a search for lower electronic states, 2 runs (72 to 76 atoms): 38 to 169 s each on 16 vCPUs (AMD EPYC, Intel Xeon).", "RPBE single point on a slab in our DFT code, with a search for lower electronic states, 2 runs (72 to 76 atoms): 29 to 49 s each on 16 vCPUs (AMD EPYC).", "searches for saddles and their ends with a learned potential, and not DFT (76 atoms): 14 s on one shared H100.", "rev-vdW-DF2 force constants of an adsorbate by finite differences in our DFT code (76 atoms): 911 s on 16 vCPUs (Intel Xeon)."]}